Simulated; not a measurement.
{"formula": "PdSeS", "space_group": "P3m1", "property": "plasma frequency and Fermi velocity", "method": {"name": "r²SCAN+rVV10", "program": "The DFT code and BoltzTraP2 26.3.1", "known_error": "In our tests on 28 metals, its plasma frequencies missed the measured ones by 13% in the median and were mostly too high, most of all in the magnets Fe and FeSn, at 1.7 and 2.6 times the measured."}, "notes": ["BoltzTraP2 interpolated the bands from 1118 irreducible k-points. The sums over the Fermi surface are at 300 K, without spin–orbit coupling. The plasma frequency is Drude's, unscreened. All electrons are taken to have one mean free path λ, which isn't calculated. Correlations that make electrons heavier are left out."], "caution": "The crystal's structure or ground state is in some doubt; see the notes after the results.", "values": {"plasma_frequency_eV": 3.58, "rms_fermi_velocity_1e5_m_per_s": 5.08, "resistivity_times_mean_free_path_1e-16_ohm_m2": 20.4, "lowest_plasma_frequency_eV": 3.42, "highest_plasma_frequency_eV": 3.66, "resistivity_times_mean_free_path_along_best_axis_1e-16_ohm_m2": 20.1, "resistivity_times_mean_free_path_along_worst_axis_1e-16_ohm_m2": 21.0}, "structure": {"cell": {"a": 3.657, "c": 4.802}, "sites": [["Pd", "1a", 0, 0, 0], ["Se", "1b", "1/3", "2/3", 0.2763], ["S", "1c", "2/3", "1/3", 0.7498]], "relaxed_in": "r²SCAN+rVV10", "starting_structure": "a calculated one from the Alexandria database"}, "ground_state": {"method": "r²SCAN+rVV10", "program": "dft", "energy_above_hull_meV_per_atom": 51, "magnetic_order": "none"}, "notes_on_the_results": {"notes": ["The plasma frequency is 3.66 eV in the ab plane and 3.42 along c, with a root mean square of 3.58. On their own k-mesh, these sums have 0.35 states per eV and atom at the Fermi level.", "The resistivity times λ is 20.1 × 10⁻¹⁶ Ω m² in the ab plane and 21.0 along c, with a harmonic mean of 20.4.", "The remaining notes are on the crystal's structure and ground state.", "Another structure of this formula, one from the Materials Project in space group P2_12_12_1, lies 37 meV per atom below the crystal."]}, "run_times": {"this_property": ["r²SCAN+rVV10 single point with band energies, 4 runs (3 atoms, 864 k-points): from 15 s (bands at 182 k-points) to 22 s (bands at 320 k-points) on 4 vCPUs (Intel Xeon), summing to 78 s.", "r²SCAN+rVV10 single point with band energies (3 atoms, 864 k-points, bands at 1,118 k-points): 8 s on 16 vCPUs (Intel Xeon).", "BoltzTraP2, band interpolation and Boltzmann transport, 3 runs (3 atoms, 3 bands): from 8 s (182 irreducible k-points) to 10 s (1,118 irreducible k-points) on 4 vCPUs (AMD EPYC), summing to 27 s.", "Together these used 9.1 vCPU-minutes."]}}